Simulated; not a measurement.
{"formula": "Co2TiSn", "space_group": "Fm-3m", "property": "relaxed structure and ground state", "method": {"name": "PBE+D3", "program": "dft", "in_general": "The crystal is relaxed with density functional theory in a plane-wave PAW code, using PBE+D3, with spin. That is PBE, a GGA functional, with the D3(BJ) correction for dispersion forces. DFT starts from a learned potential's guess (PET-MAD or PET-OMat) where that lies near the starting structure, and from the starting structure too where the guess goes far. A few collinear magnetic orders are tried wherever a moment survives, and the relaxation keeps the starting symmetry unless such an order lowers it. All this is at 0 K, for perfectly ordered crystals, without zero-point energy, spin–orbit coupling or a Hubbard U."}, "structure": {"cell": {"a": 6.018}, "sites": [["Co", "8c", 0.25, 0.25, 0.25], ["Ti", "4a", 0, 0, 0], ["Sn", "4b", 0.5, 0.5, 0.5]], "relaxed_in": "PBE+D3", "starting_structure": "a measured one from the Crystallography Open Database", "before_relaxation": {"space_group": "Fm-3m", "cell": {"a": 6.076}, "sites": [["Co", "8c", 0.25, 0.25, 0.25], ["Ti", "4a", 0, 0, 0], ["Sn", "4b", 0.5, 0.5, 0.5]]}}, "values": {"volume_Å3_per_atom": 13.62, "density_g_per_cm3": 8.67, "formation_energy_eV_per_atom": -0.431, "band_gap_eV": 0.0, "magnetic_order": "ferromagnetic", "net_spin_moment_μB_per_formula_unit": 2.0, "largest_atomic_spin_moment_μB": 1.04}, "measured": ["Measured at an unlisted temperature: a = 6.076 Å (Journal of Magnetism and Magnetic Materials 30, 374, 1983; COD 1525529). The relaxed volume is 2.8% smaller."], "notes_on_the_results": {"notes": ["Relaxed Co₂TiSn: space group Fm-3m, 4 atoms in the primitive cell, 13.62 Å³ per atom, 8.67 g/cm³", "Neighbours: Co has 4 Sn at 2.61 Å, 4 Ti at 2.61 Å and 6 Co at 3.01 Å. Ti has 8 Co at 2.61 Å and 6 Sn at 3.01 Å. Sn has 8 Co at 2.61 Å and 6 Ti at 3.01 Å.", "Formation energy: −0.431 eV per atom, from ferromagnetic hcp Co (space group P6_3/mmc), ω-Ti (space group P6/mmm; PBE+D3 puts this form 15 meV per atom lower than hcp Ti) and white Sn (space group I4_1/amd; PBE+D3 puts this form 49 meV per atom lower than grey Sn).", "Magnetism: ferromagnetic, with a net moment of 2.00 μB per formula unit (μ₀M = 0.428 T). The moments within atomic spheres, whose radii are about 0.4 of each atom's shortest bond and so grow with it, are Co 1.04 μB.", "This is the lowest state found from eight collinear starts. On the structure relaxed from parallel spins, rougher runs with fewer k-points give the states these energies in meV per Co, by the share of Co–Co pairs that are opposed: parallel, 0; 1/6 at 3.01 Å, +39; half at 3.01 Å (0.8 μB on Co), +66; 1/3 at 3.01 Å, +74. With each relaxed and with the full k-points, the best other state of short period lies 59 meV per Co higher. An order that turns over less often, as with two layers up and two down, or unevenly, as with one spin in four, lies closer to parallel spins, at +35 meV per Co with the full k-points, but isn't counted as the best other state. The list leaves out further states, from +85 up.", "Band gap (PBE+D3): none, so it is a metal. Its electrons could fill whole bands, but these overlap the next by at least 0.83 eV. The density of states at the Fermi level, averaged over about 0.1 eV, is 0.26 per eV per atom. Its spin polarisation is 100%, in favour of the majority spin. It is a half-metal: the minority spin has a gap of 0.47 eV, with the Fermi level 0.28 eV above the gap's lower edge."]}, "run_times": {"this_calculation": ["PBE+D3 single point, 10 runs: from 3 s (4 atoms, 6×6×6 k-mesh, spin-polarised) to 31 s (16 atoms, 392 k-points, spin-polarised) on 4 vCPUs (AMD EPYC), summing to 80 s.", "PBE+D3 relaxation, 3 runs (spin-polarised): from 4 s (4 atoms, 9×9×9 k-mesh, 5 steps) to 13 s (8 atoms, 360 k-points, 6 steps) on 4 vCPUs (AMD EPYC), summing to 24 s.", "PBE+D3 relaxation (16 atoms, 243 k-points, spin-polarised, 7 steps): 14 s on 16 vCPUs (AMD EPYC).", "PBE+D3 single point, 2 runs (4 atoms, 8×8×8 k-mesh, spin-polarised, light settings): 4 to 8 s each on 4 vCPUs (AMD EPYC).", "PBE+D3 single point with band energies, 2 runs (4 atoms, 16×16×16 k-mesh, spin-polarised): 6 s (bands at 145 k-points) and 6 s (bands at 5 k-points) on 4 vCPUs (AMD EPYC).", "s-dftd3, D3 dispersion energies at several volumes (4 atoms): 1 s on 4 vCPUs (AMD EPYC).", "Together these used 12 vCPU-minutes."]}}